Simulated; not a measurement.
{"formula": "Cs2PdSb2", "space_group": "Cmcm", "property": "electric field gradients and quadrupole couplings", "method": {"name": "r²SCAN+rVV10", "program": "dft", "known_error": "In our tests on 74 crystals, 83 quadrupole couplings of various elements lay typically 10% from the measured ones, and within 25% four times in five, though small ones can be far off."}, "notes": ["The gradients are for atoms at rest. Vzz is the tensor's principal value of largest size. A coupling is the size of eQVzz/h, for the isotope's tabulated quadrupole moment Q (Stone, IAEA, INDC(NDS)-0833, 2021). A site's number counts its element's sites in the structure's order.", "Spin–orbit coupling is left out, which can move the gradients at and beside Sb. In our tests it moved some heavy elements' by next to nothing, and Bi's in Bi₂Se₃ by over half.", "The remaining notes are on the crystal's structure and ground state.", "Without spin–orbit coupling, a narrow gap in r²SCAN+rVV10 of a compound of Sb, Te, Hg or Tl can be too wide as well as too narrow."], "caution": "Some of these results are doubtful; see the notes after them.", "structure": {"cell": {"a": 7.532, "b": 15.06, "c": 6.772}, "sites": [["Cs", "4c", 0, 0.1988, 0.25], ["Cs", "4c", 0, 0.6036, 0.25], ["Pd", "4a", 0, 0, 0], ["Sb", "8g", 0.1851, 0.8992, 0.25]], "relaxed_in": "r²SCAN+rVV10", "starting_structure": "a calculated one from the Materials Project"}, "values": {"sites": {"Cs1": {"Vzz_1e21_V_per_m2": 7.98, "asymmetry": 0.23, "isotope": "133Cs", "quadrupole_coupling_size_MHz": 0.662, "highest_NQR_line_MHz": 0.141}, "Cs2": {"Vzz_1e21_V_per_m2": 1.77, "asymmetry": 0.25, "isotope": "133Cs", "quadrupole_coupling_size_MHz": 0.147, "highest_NQR_line_MHz": 0.031}, "Pd": {"Vzz_1e21_V_per_m2": null}, "Sb": {"Vzz_1e21_V_per_m2": 22.5, "asymmetry": 0.08, "Vzz_axis": "at 73° to its shortest bond (to Pd)", "isotope": "121Sb", "quadrupole_coupling_size_MHz": 296, "highest_NQR_line_MHz": 88.7}}}, "ground_state": {"method": "r²SCAN+rVV10", "program": "dft", "energy_above_hull_meV_per_atom": 0, "magnetic_order": "none"}, "notes_on_the_results": {"notes": ["In 10²¹ V/m², Vzz comes out as −3.22 (asymmetry 0.83) at Pd. That isn't given as a value, since it's what is left of large parts that cancel, on which our codes have disagreed.", "Among the atoms of Sb, Vzz lies along 2 different directions.", "By Löwdin's projections, Sb's p orbital along the axis of Vzz holds 1.00 electrons, and the two across it 1.27 each on average. These counts move charge from anions to cations, so they compare only between sites with like neighbours, and to about 0.03 electron. In our tests such counts followed large changes of a gradient, but not always those of about 10%.", "Where the asymmetry is near 1, Vzz's sign and axis say little."]}, "run_times": {"this_property": ["r²SCAN+rVV10 single point with electric field gradients (10 atoms, 96 k-points): 25 s on 4 vCPUs (AMD EPYC).", "r²SCAN+rVV10 single point (10 atoms, 96 k-points): 33 s on 4 vCPUs (AMD EPYC).", "Together these used 3.9 vCPU-minutes."]}}